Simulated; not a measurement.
{"formula": "TaNiRuIr", "space_group": "Pmmm", "property": "vacancy", "of": {"defect": "Ni vacancy", "ends_as": "Ru on Ni's site, 4.7 Å from a vacancy of Ru", "charge": 0}, "method": {"name": "r²SCAN supercell, relaxed in a fixed cell", "program": "dft", "known_error": "In 25 pure metals the vacancy's energy was 0.3 eV from the measured one on average and up to 1.1 eV off; no alloy or metallic compound was checked, and of magnetic compounds only two oxides, whose O vacancies were 0.3 and 0.9 eV too high."}, "notes": ["It is in a supercell of 64 atoms that repeats every 10.6 Å.", "In the compound the chemical potential of Ni is at most its element's, and wherever it is lower, the vacancy costs less by as much.", "The values leave out spin–orbit coupling."], "values": {"formation_energy_with_its_atom_put_in_its_element_eV": 2.17, "the_same_with_no_atom_moved_eV": 2.99, "element_as": "ferromagnetic fcc Ni (space group Fm-3m)", "change_of_net_moment_muB": 0.0}, "structure": {"cell": {"a": 3.69, "b": 3.831, "c": 3.916}, "sites": [["Ta", "1a", 0, 0, 0], ["Ni", "1g", 0, 0.5, 0.5], ["Ru", "1f", 0.5, 0.5, 0], ["Ir", "1d", 0.5, 0, 0.5]], "relaxed_in": "r²SCAN", "starting_structure": "a calculated one from the Alexandria database"}, "ground_state": {"method": "r²SCAN", "program": "dft", "energy_above_hull_meV_per_atom": 7, "magnetic_order": "none"}, "notes_on_the_results": {"notes": ["Relaxing moves the nearest atoms: 4 Ir by 0.05 Å outwards on average; 4 Ru by 0.03 Å outwards; 4 Ta by 0.02 Å inwards on average. One Ru atom moves into the empty site and leaves its own, so the defect is an antisite, 4.7 Å from a vacancy of Ru. The distances that shorten by 0.4 Å or more, to under 3.6 Å, are 1 Ru–Ta from 6.04 to 2.71 Å, 1 Ru–Ta from 7.19 to 2.71 Å, 1 Ru–Ta from 4.73 to 2.73 Å, 1 Ru–Ru from 5.32 to 2.72 Å, 1 Ru–Ru from 3.83 to 2.72 Å, 1 Ru–Ru from 6.60 to 2.73 Å and 4 more, which may include new bonds.", "A learned potential (PET-OMat) gave DFT its first guess, and found no other low minimum by pushing the atoms around this vacancy. The potential also relaxed nearby atoms of other elements into the empty site. Only its lowest result was a further starting structure for DFT, with one Ru moved in from 4.7 Å away, though the nearest Ru lies at 2.7 Å. That led to the lowest form. A form with the site still empty could persist behind a barrier, which wasn't calculated. Such a search can miss a still lower form. Also relaxed: the same site from its first guess, 0.74 eV higher (its largest move is Ta's 0.08 Å)."]}, "run_times": {"this_property": ["The learned potential PET-OMat, relaxations of a supercell with a vacancy (63 atoms, 1 defect position): 21 s on 16 vCPUs (Intel Xeon).", "r²SCAN relaxation in a fixed cell (63 atoms, 16 k-points, 4 steps): 30 s on 16 vCPUs (AMD EPYC).", "r²SCAN single point, 4 runs (63 atoms): from 24 s (16 k-points) to 2.0 min (192 k-points) on 16 vCPUs (AMD EPYC), summing to 3.8 min.", "r²SCAN single point, 2 runs (4 atoms): 4 s (256 k-points) and 14 s (3,072 k-points) on 4 vCPUs (AMD EPYC).", "r²SCAN relaxation in a fixed cell, 2 runs (16 k-points, 4 steps): 65 s (63 atoms) and 3.2 min (64 atoms) on 16 vCPUs (Intel Xeon).", "r²SCAN single point, 3 runs (63 atoms): from 1.9 min (16 k-points, spin-polarised) to 17 min (192 k-points) on 16 vCPUs, summing to 21 min.", "Together these used 8.0 vCPU-hours.", "Its runs, timed or not, include those on the perfect crystal, but not any shared ones behind its element's energy.", "Besides those, the learned potential PET-OMat, relaxations with an atom of another element moved into the empty site: 3 min on 16 vCPUs (Intel Xeon), for 64 vacancies at once."]}}